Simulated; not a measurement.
{"formula": "Cr2CoIr", "space_group": "Pmm2", "property": "orbital make-up of the electronic states", "method": {"name": "r²SCAN, with Löwdin's projections of the states", "program": "our DFT code", "known_error": "In our tests on 61 crystals, our DFT code and VASP agreed within 0.05 eV on a centre and 1 point on a share nine times in ten, but another choice of orbitals often changes a share by 10 to 60% of itself, and typically moves a centre by 0.1 eV, or by 0.3 for an early metal's d and 0.7 for a metal's p."}, "notes": ["Our DFT code projects the states on free atoms' orbitals, made orthogonal by Löwdin's method, and our own script averages over energy, so counts and shares are approximate.", "A shell's centre is the mean energy of the middle 80% of its filled states, over all its element's atoms, and its marks are the means around their 10% and 90% points. Its count includes its share of the bonds, so a formally empty shell has one too.", "Energies are from the Fermi level, and states are counted down to −12 eV, or −17 for Cr 3d. A shell may have gaps between its marks, so its centre is a mean and needn't be a level. Weight in a distant band can pull a mark far out, and the centre too.", "Densities of states are of both spins, and are converged to about 5%, except beside narrow peaks and in dips. Those at the Fermi level are averaged over about 0.1 eV, so beside a steep edge they take in its tail.", "The rest of the states lies in shells that aren't named, such as most elements' outer s, or in no orbital, as between the atoms. Most metals' empty p shells aren't projected on, so their neighbours' counts and shares take in part of that weight.", "These states are calculated without spin–orbit coupling, which would split Ir 5d.", "The remaining notes are on the crystal's structure and ground state.", "r²SCAN puts the magnetic metals Cr, Fe and Co too low in energy beside many of their compounds, so one that has been made can seem unstable, most of all where that element is among its competing phases.", "r²SCAN can give a metal moments that are too large, or that the real one lacks, and can choose the wrong order.", "r²SCAN's large moments on Cr made several metals' volumes over 5% too large in our tests."], "caution": "The crystal's structure or ground state is in some doubt; see the notes after the results.", "values": {"filled_shells": {"Cr 3d": {"electrons_per_atom": 5.0, "centre_eV": -2.07, "lower_mark_eV": -4.6, "upper_mark_eV": -0.5}, "Co 3d": {"electrons_per_atom": 7.8, "centre_eV": -2.1, "lower_mark_eV": -4.0, "upper_mark_eV": -0.6}, "Ir 5d": {"electrons_per_atom": 8.0, "centre_eV": -3.42, "lower_mark_eV": -5.3, "upper_mark_eV": -0.9}}, "states_at_the_fermi_level_per_eV_per_atom": 0.67, "mean_states_per_eV_per_atom_in_ranges_from_the_fermi_level": {"−1.5 to 0 eV": 1.5, "−0.3 to 0 eV": 0.95, "0 to 0.3 eV": 0.7, "0 to 1.5 eV": 0.69}, "shares_at_the_fermi_level_percent": {"Cr 3d": 44, "Co 3d": 23, "Ir 5d": 15, "the rest": 18}, "states_at_the_fermi_level_per_eV_per_atom_of_its_element": {"Cr 3d": 0.6, "Co 3d": 0.61, "Ir 5d": 0.4}}, "structure": {"cell": {"a": 2.693, "b": 4.196, "c": 4.544}, "sites": [["Cr", "1a", 0, 0, 0], ["Cr", "1b", 0, 0.5, 0.343], ["Co", "1c", 0.5, 0, 0.4918], ["Ir", "1d", 0.5, 0.5, 0.8348]], "relaxed_in": "r²SCAN", "starting_structure": "a calculated one from the Alexandria database"}, "ground_state": {"method": "r²SCAN", "program": "our DFT code", "energy_above_hull_meV_per_atom": 139, "magnetic_order": "antiferromagnetic"}, "notes_on_the_results": {"notes": ["Within 1.5 eV of the Fermi level the density of states, per eV and atom and averaged over about 0.1 eV, is highest (1.74) at the lower end of that range. Within 1.5 eV of the Fermi level it is lowest (0.32) at +1.35 eV.", "The remaining notes are on the crystal's structure and ground state.", "In its magnetic order, a distortion strains the crystal by up to 0.3% and shifts atoms by up to 0.04 Å, which is averaged out in the structure that is given."]}, "run_times": {"this_property": ["Our DFT code, r²SCAN single point with density of states (8 atoms, 576 k-points, 3,136-point k-mesh for the density of states, spin-polarised): 3.1 min on 16 vCPUs (Intel Xeon)."]}}